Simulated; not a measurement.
{"material": "amorphous Ni₇₀Si₃₀", "nominal_atomic_percent": {"Ni": 70.0, "Si": 30.0}, "how_its_cells_were_made": "The learned potential PET-MAD-S 1.6 cooled 6 melts of about 100 atoms (starting temperature 1700 to 2000 K) at 19 to 60 K/ps, with its pressure corrected to DFT's, to 45% of their starting temperature, and then to 300 K in a few ps. VASP, in r²SCAN at one k-point, without spin, then relaxed each glass's atoms and volume at 0 K. So fast a quench leaves more disorder than a real glass has, and the composition may really crystallise or unmix.", "cell": "Number 3 of 6. One cell's values scatter about the glass's.", "atoms_in_the_cell": {"Ni": 70, "Si": 30}, "structure": {"method": "A learned potential's quench, relaxed in r²SCAN by VASP.", "cubic_cell_side_angstrom": 10.285, "positions_angstrom": {"Ni": [[5.33, 4.33, 4.05], [0.43, 8.51, 2.44], [1.55, 6.28, 2.87], [3.69, 6.41, 7.42], [8.81, 8.97, 8.43], [1.65, 7.42, 0.57], [4.48, 0.14, 3.71], [7.88, 1.3, 8.11], [3.77, 2.5, 3.07], [5.88, 3.63, 7.38], [5.53, 7.13, 9.19], [2.12, 0.02, 3.3], [4.79, 6.63, 3.2], [7.38, 7.93, 6.16], [7.64, 3.65, 3.64], [0.73, 1.77, 4.45], [9.54, 7.33, 10.17], [8.56, 1.06, 4.21], [6.82, 0.37, 0.01], [1.41, 3.66, 2.84], [6.5, 9.49, 8.01], [1.14, 6.54, 6.68], [3.27, 1.91, 9.93], [1.11, 5.66, 9.11], [6.42, 7.81, 1.77], [5.55, 6.3, 5.66], [2.44, 4.84, 0.8], [8.33, 8.89, 4.03], [8.27, 3.73, 7.45], [7.38, 6.2, 0.24], [1.58, 8.05, 4.66], [1.15, 1.03, 9.96], [2.68, 3.5, 4.97], [6.28, 3.33, 1.6], [7.29, 6.04, 7.7], [2.27, 4.46, 7.19], [0.32, 3.15, 0.71], [4.99, 5.43, 0.86], [5.8, 2.48, 9.54], [9.04, 4.89, 9.41], [4.03, 8.31, 4.93], [4.1, 10.19, 6.6], [0.98, 8.4, 8.47], [8.54, 9.29, 1.44], [6.63, 10.08, 2.61], [1.37, 2.23, 6.84], [7.98, 1.66, 1.81], [3.09, 6.03, 4.97], [6.34, 10.26, 5.3], [9.54, 3.59, 5.2], [7.28, 2.32, 5.76], [8.51, 4.29, 1.42], [9.14, 0.7, 10.09], [0.05, 0.31, 7.84], [3.47, 8.52, 8.91], [4.9, 1.19, 1.41], [9.95, 2.57, 8.71], [7.49, 6.42, 4.17], [0.04, 0.71, 2.08], [1.57, 10.13, 6.0], [2.75, 9.76, 0.91], [4.04, 4.31, 9.03], [8.78, 6.89, 2.12], [4.91, 2.25, 5.37], [4.03, 7.56, 1.04], [3.68, 2.33, 7.55], [9.13, 5.91, 5.93], [4.62, 0.31, 9.04], [9.92, 8.44, 6.16], [9.69, 5.09, 3.37]], "Si": [[3.38, 4.82, 2.97], [9.48, 1.82, 6.44], [1.79, 3.33, 9.06], [7.35, 8.4, 9.98], [5.2, 8.05, 7.04], [4.28, 4.46, 6.21], [9.81, 7.2, 4.17], [2.95, 1.28, 5.06], [0.19, 5.53, 1.08], [2.58, 8.29, 6.76], [6.74, 5.48, 2.33], [3.25, 6.37, 9.59], [5.77, 1.34, 7.34], [0.34, 9.31, 0.25], [2.41, 0.29, 8.21], [8.05, 2.76, 10.04], [5.08, 9.38, 0.63], [2.12, 1.69, 1.69], [8.28, 9.99, 6.38], [1.04, 5.06, 4.93], [6.09, 8.32, 4.07], [6.17, 1.84, 3.5], [7.19, 4.67, 5.69], [9.6, 2.76, 2.9], [2.91, 8.22, 2.8], [0.08, 9.88, 4.26], [9.49, 6.86, 7.97], [0.06, 4.46, 7.37], [6.37, 4.7, 9.29], [4.21, 3.35, 0.93]]}}, "density": {"method": "The volume that VASP's r²SCAN gave after the learned potential's quench.", "known_error": "Against 31 measured amorphous metals it was 3% high on average, and its root-mean-square error in a change was 9%.", "g_per_cm3": 7.56}, "resistivity": {"method": "Calculated by the Kubo–Greenwood formula, in r²SCAN without spin, by our plane-wave PAW DFT code, at 500 eV on a shifted 3×3×3 mesh. The formula's delta function is broadened to a half-width of 0.1 eV at 1/e of its height. The conductivity is averaged over the axes. The structure is VASP's relaxed one, with no thermal motion, so the temperature enters only by the Fermi function. Spin–orbit coupling, localisation beyond the cell, and a real sample's impurities, voids and surfaces are left out.", "known_error": "It narrowly missed our bar on 93 measured amorphous metals with under 40% of Mn, Fe and Co. It was about 10% low on average, and the root-mean-square error of the logarithm was 26% (32% among films), against 53% for one constant. By a split made afterwards, the 71 that are based on transition metals give 21% against 28%, with 83% of clearly different pairs in the right order, where our bar is 85%. All ten that measure over 300 µΩ cm came out at 0.4 to 0.7 of that. Only one of the 93 held nitrogen, and none was a boride or phosphide of an early transition metal.", "cautions": ["Some of these results are doubtful; see the notes after them."], "at_300_k_microohm_cm": 113.0, "at_other_broadenings_microohm_cm": {"0.05 eV": 110.0, "0.2 eV": 122.0, "0.4 eV": 138.0}, "notes_on_the_results": {"cautions": ["In this cell, the program found no broadening at which the conductivity is level at 300 K.", "Among the checked alloys that were calculated at 100 to 200 µΩ cm, one constant did as well as this method (22%), so a small difference from another such alloy may not be real."]}}, "density_of_states": {"method": "Our sums over the same levels, in r²SCAN without spin, by our plane-wave PAW DFT code, each broadened by exp(−x²/s²) with s = 0.15 eV, and counting both spins.", "known_error": "It wasn't checked against measurements. A measured Sommerfeld coefficient is larger than the bare one, by the electrons' coupling to vibrations and spins.", "at_the_fermi_level_per_ev_and_atom": 0.58}, "run_times": ["r²SCAN ground state and Kubo–Greenwood sums in our DFT code (100 atoms): 160 s on 16 vCPUs (AMD EPYC)."]}